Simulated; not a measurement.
{"formula": "MnPt4Al3", "space_group": "R-3m", "property": "optical response and colour of a metal", "method": {"name": "r²SCAN", "program": "dft", "known_error": "In our tests on 21 metals, its reflectance near 633 nm missed the measured one by 4 percentage points in the median, but by 19 to 28 in copper, TiN and AuAl₂, and in an earlier test by 38 in VN."}, "notes": ["The spectrum is that of independent particles, without local fields or spin–orbit coupling. The free electrons' damping isn't calculated, but taken as 0.1 eV. The transitions between bands are smeared by 0.1 eV, and their lifetimes, which would smooth peaks and dips, are left out.", "A reflectance is a flat surface's at normal incidence, and the colour is that of its mirror reflection in daylight. They and ε are means over polarisations. The film is free-standing and has that mean ε, and the sunlight is AM1.5G. The sphere is far smaller than the wavelength, and a value for a range is a mean over photon energy.", "These are the figures of the magnetic order that is given, and can change much with that order. The plasma energy and colour can be far off if the moments are false.", "The lowest plasmon is taken as the first energy at which ε₁ rises through zero with an ε₂ under 2, or under 5 if that zero is sharp. The strongest peak of energy loss can lie far higher. Over 8 eV ε₁ often grazes zero, so the plasmon can be many eV wide, and another zero could have counted. Its energy hasn't been tested against measurement.", "The remaining notes are on the crystal's structure and ground state.", "r²SCAN can give a metal moments that are too large, or that the real one lacks, and can choose the wrong order."], "caution": "The crystal's structure or ground state is in some doubt; see the notes after the results.", "structure": {"cell": {"a": 4.327, "c": 21.642}, "sites": [["Mn", "3a", 0, 0, 0], ["Pt", "6c", 0, 0, 0.1292], ["Pt", "6c", 0, 0, 0.3849], ["Al", "3b", 0, 0, 0.5], ["Al", "6c", 0, 0, 0.2548]], "relaxed_in": "r²SCAN", "starting_structure": "a calculated one from the Alexandria database"}, "values": {"unscreened_plasma_energy_of_free_electrons_eV": 6.08, "least_unscreened_plasma_energy_over_polarisations_eV": 5.03, "polarisation_of_plasmon_and_onset": "across c", "lowest_plasmon_eV": 19.68, "interband_onset_eV": null, "reflectance_percent": {"450 nm": 40, "550 nm": 52, "633 nm": 65, "650 nm": 67}, "permittivity_at_633_nm": {"ε1": -8.4, "ε2": 9.5}, "interband_ε2": {"0.5 eV": 92, "0.75 eV": 67, "1 eV": 30, "1.25 eV": 15, "1.5 eV": 13, "2 eV": 8.9, "3 eV": 10, "5 eV": 6.7}, "plasmonic_quality_−ε1/ε2_at_633_nm": 0.89, "colour_CIELAB": {"L*": 78, "a*": 7, "b*": 13, "C*": 15}, "sunlight_absorbed_by_an_opaque_piece_percent": 32, "daylight_through_a_10_nm_film_percent": 43, "width_of_hyperbolic_range_eV": 0.0, "absorption_of_a_small_sphere_in_water_um2_per_um3": {"400 to 700 nm": 25, "700 to 1350 nm": 3.9}, "mean_interband_ε2_from_800_to_2500_nm": 39}, "ground_state": {"method": "r²SCAN", "program": "dft", "energy_above_hull_meV_per_atom": 81, "magnetic_order": "ferromagnetic", "kind_of_order_is_decided_in_this_method": false}, "notes_on_the_results": {"notes": ["The free electrons' plasma energy is 6.08 eV (6.5 across c and 5.0 along c). The plasmon is given for light polarised across c, where the crystal conducts best. That polarisation's ε₁ first rises through zero at 2.70 eV, but with an ε₂ of 9.1 that is too damped to count as a plasmon. The lowest zero that is sharp, or has little loss, is the plasmon at 19.68 eV.", "Up to 8 eV, the mean ε₂ of the transitions between bands has a local peak of 10 at 3.0 eV. For light polarised across c, the ε₂ of the transitions between bands is already over 1 at 0.3 eV, the lowest energy that is looked at, so no onset is given. A clear window, in which it stays under 1 just above the plasmon, is looked for only where the plasmon lies under 5 eV.", "The absorption of a small sphere of it in water has no strong, clear peak between 0.5 and 5 eV, but rises to 61 μm² per μm³ by 5 eV. The sphere's plasmon needs ε₁ near −3.5 and a small ε₂.", "From 4.86 eV to 4.98 eV, ε₁ is negative for one polarisation and positive for another, and that is the widest of several such stretches. But to count as hyperbolic it has to be larger in size than ε₂ in both, and no such range is 0.05 eV wide. Within that stretch it comes nearest at 4.92 eV, where ε is −0.18 + 7.3i across c and 0.16 + 6.6i along c.", "The remaining notes are on the crystal's structure and ground state.", "The magnetic order is undecided, since the lowest states are too close to rank with confidence.", "A non-collinear magnetic order, of which none was calculated, is likely to be lower."]}, "run_times": {"this_property": ["r²SCAN single point with independent-particle optics (8 atoms, 864 k-points, 114 bands, k·p interpolation between the k-points, spin-polarised): 87 s on 16 vCPUs (Intel Xeon)."]}}